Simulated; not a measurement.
{"formula": "Tl2Hg3Te4", "space_group": "C2/c", "property": "the band gap as a Kohn–Sham gap plus an explicit derivative discontinuity", "method": {"name": "the GLLB-SC potential, starting from the crystal as relaxed in r²SCAN+rVV10", "program": "GPAW 26.7.0", "run_in": "GLLB-SC", "in_general": "Kuisma and colleagues' potential (2010) models exact exchange, and jumps when an electron is added. It runs self-consistently on the ground state's structure, in any antiferromagnetic order, without spin–orbit coupling. Against measured gaps (Tran and Blaha's list, 2017), at measured cells, ours err by 0.35 eV without bias for 29 common s–p semiconductors. They average 0.8 eV too high for 19 wide-gap insulators, and 0.9 too low for four copper(I) compounds. GPAW gives the levels and the discontinuity, and our own scripts find the band edges. Any check in JDFTx uses pseudopotentials from an atomic solver of our own, since it can't read GPAW's files."}, "values": {"band_gap_in_GLLB-SC_in_eV": 1.22, "excess_of_the_least_direct_gap_over_the_band_gap_in_GLLB-SC_in_eV": 0}, "structure": {"cell": {"a": 12.718, "b": 7.432, "c": 13.809, "beta": 117.38}, "sites": [["Tl", "8f", 0.1561, 0.0887, 0.0424], ["Hg", "4e", 0, 0.1399, 0.25], ["Hg", "8f", 0.0571, 0.3749, 0.6521], ["Te", "8f", 0.1064, 0.3658, 0.4368], ["Te", "8f", 0.1872, 0.0964, 0.7698]], "relaxed_in": "r²SCAN+rVV10", "starting_structure": "a measured one from the Crystallography Open Database"}, "notes_on_the_results": {"notes": ["Band gap in GLLB-SC, by GPAW, on the structure that r²SCAN+rVV10 gave: 1.22 eV, direct, at Γ.", "The Kohn–Sham levels lie 0.85 eV apart, and the derivative discontinuity raises the empty ones by 0.37 eV.", "Band gap in r²SCAN+rVV10 itself, by our DFT code in the ground state: 0.96 eV, direct, at Γ."]}, "run_times": {"this_calculation": ["GPAW, GLLB-SC ground state and band-edge search (18 atoms, 48 k-points): 14 min on 16 vCPUs (AMD EPYC)."]}}